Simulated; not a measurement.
{"formula": "Rb6H5I", "space_group": "C2/m", "property": "relaxed structure and formation energy", "method": {"name": "r²SCAN+rVV10", "program": "dft"}, "notes": ["A learned potential took the relaxation's first steps, and DFT finished it. No distortion of lower symmetry was looked for, except any that an order of spins or orbitals brings, so the crystal may be unstable against one.", "The values with spin–orbit coupling rest on a further run, with no atom moved. All the others leave it out.", "The hull is built from a list of measured and predicted phases of these elements, in the same method. Most of those were relaxed by a learned potential and then loosely by DFT, which in a few left the potential's cell as it was.", "The formation energy leaves out zero-point energy, which matters with so much hydrogen.", "A label such as Rb1 counts that element's sites, in the structure's order.", "The formation energy is relative to bcc Rb, H₂ molecules and solid I₂.", "Our list of phases has no other structure of this formula, so none was compared.", "The gap in r²SCAN+rVV10 is typically 20 to 30% too narrow, by our tests."], "structure": {"cell": {"a": 7.733, "b": 13.308, "c": 7.654, "beta": 109.88}, "sites": [["Rb", "4i", 0.2303, 0, 0.7847], ["Rb", "8j", 0.2187, 0.1877, 0.2436], ["H", "2a", 0, 0, 0], ["H", "4g", 0, 0.3368, 0], ["H", "4h", 0, 0.1689, 0.5], ["I", "2d", 0, 0.5, 0.5]], "relaxed_in": "r²SCAN+rVV10", "before_relaxation": {"source": "a calculated one from the Alexandria database", "space_group": "C2/m", "cell": {"a": 7.802, "b": 13.481, "c": 7.734, "beta": 109.79}, "sites": [["Rb", "4i", 0.2318, 0, 0.7862], ["Rb", "8j", 0.2203, 0.1874, 0.2446], ["H", "2a", 0, 0, 0], ["H", "4g", 0, 0.3347, 0], ["H", "4h", 0, 0.1696, 0.5], ["I", "2d", 0, 0.5, 0.5]]}}, "values": {"formation_energy_eV_per_atom": -0.474, "energy_above_hull_meV_per_atom": 44, "cohesive_energy_eV_per_atom": 1.98, "band_gap_eV": 3.82, "gap_is_direct": false, "least_direct_gap_eV": 3.86, "density_g_per_cm3": 2.89, "volume_Å3_per_atom": 30.86, "magnetic_order": "none", "formation_energy_with_spin_orbit_eV_per_atom": -0.471, "band_gap_with_spin_orbit_eV": 3.82, "least_direct_gap_with_spin_orbit_eV": 3.86, "dimensions_of_bonding": 3, "is_polar": false, "nearest_neighbours_Å": {"Rb–H": 2.81, "Rb–I": 3.45}, "neighbours": {"Rb1": "5 H (1 at 2.81, 2 at 3.07 and 2 at 3.21 Å) and 1 I at 3.49 Å [RbH₅I octahedron, uneven bonds, angles 84 to 98°]", "Rb2": "5 H at 2.85 to 3.33 Å and 1 I at 3.45 Å [RbH₅I octahedron, uneven bonds, angles 81 to 98°]", "H1": "6 Rb (2 at 2.81 and 4 at 3.23 Å)", "H2": "6 Rb (2 at 2.85, 2 at 3.07 and 2 at 3.33 Å)", "H3": "6 Rb (2 at 3.01, 2 at 3.05 and 2 at 3.21 Å)", "I": "6 Rb (4 at 3.45 and 2 at 3.49 Å)"}, "lowest_mixture_of_other_formulas": [{"formula": "RbH", "space_group": "Fm-3m", "share_of_atoms": 0.833, "formation_energy_eV_per_atom": -0.279, "structure_is_from": "the Materials Project"}, {"formula": "RbI", "space_group": "Fm-3m", "share_of_atoms": 0.167, "formation_energy_eV_per_atom": -1.71, "structure_is_from": "the Materials Project"}], "energy_above_that_mixture_meV_per_atom": 44}, "notes_on_the_results": {"notes": ["No moments survive from a start with parallel spins.", "The band gap is indirect, from Γ to the zone-boundary point k = (0, 1, 0). The least direct gap lies at the zone-boundary point k = (0, 1, 0). Here k is in the reciprocal axes of the conventional cell."], "on_the_method": {"known_error": "On compounds with a large volume per atom in our tests, it missed measured formation enthalpies by 0.06 eV per atom and volumes by 1.7% on average. Its competing phases and elements may have used any of our builds. Put on one zero, their energies agreed within 0.13 meV per atom in nine of ten, but about one magnetic run in fifty ended in another state."}}, "run_times": {"relaxation_and_ground_state": ["The learned potential PET-MAD, first guess at the structure, which DFT may not use (12 atoms): 16 s on 4 vCPUs (AMD EPYC).", "r²SCAN+rVV10 single point, 2 runs (12 atoms, 3×3×3 k-mesh): 7 s and 21 s (spin-polarised) on 4 vCPUs (Intel Xeon).", "r²SCAN+rVV10 relaxation, 2 runs (12 atoms): 8 s (5×5×5 k-mesh, 2 steps) and 10 s (3×3×3 k-mesh, 5 steps) on 16 vCPUs (Intel Xeon).", "r²SCAN+rVV10 single point with band energies (12 atoms, 3×3×3 k-mesh, bands at 73 k-points): 12 s on 16 vCPUs (Intel Xeon).", "r²SCAN+rVV10 single point with band energies (12 atoms, 3×3×3 k-mesh, bands at 18 k-points): 15 s on 4 vCPUs (Intel Xeon).", "r²SCAN+rVV10+SOC single point with band energies (12 atoms, 3×3×3 k-mesh, bands at 9 k-points): 7 s on 16 vCPUs (Intel Xeon).", "Together these used 14 vCPU-minutes."]}}